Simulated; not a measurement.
{"formula": "K4Ru2H7P4O18", "space_group": "P2_1/c", "property": "effective masses", "method": {"name": "r²SCAN without spin–orbit coupling or phonons, as the bare bands' conductivity masses, averaged over each edge's carriers at 300 K", "program": "The DFT code and BoltzTraP2 26.3.1"}, "notes": ["A carrier's mass is the harmonic mean over directions.", "The distance to the next band is the least at one k-point, among the states within 0.1 eV of the edge.", "A density-of-states mass is that of one band with both spins which would hold as many carriers.", "The moments are held in their order, which a real crystal may have lost at 300 K. Another order, even of nearly the same energy, can halve or double a heavy mass.", "Values are capped at 50 mₑ. A heavier mass is only rough, and the interpolation's noise can make it far too light.", "Coordinates of k are in the reciprocal axes of the conventional cell.", "The remaining notes are on the crystal's structure and ground state.", "r²SCAN can choose the wrong magnetic order, or give one to a crystal that really has none."], "caution": "Some of these results are doubtful; see the notes after them.", "values": {"electron_mass_mₑ": "over 50", "electron_masses_by_direction_mₑ": {"at 6° from the normal to the bc plane": "over 50", "along b": "over 50", "at 6° from c": "over 50"}, "electron_density_of_states_mass_mₑ": 16, "effective_density_of_conduction_states_at_300_K_per_cm3": 1.6e+21, "conduction_bottom_at": "Γ", "distance_to_the_next_conduction_band_of_its_spin_eV": 0.0, "distance_to_the_conduction_bottom_of_the_other_spin_eV": 1.53, "hole_mass_mₑ": "over 50", "hole_masses_by_direction_mₑ": {"at 20° from the normal to the bc plane": "over 50", "along b": "over 50", "at 20° from c": "over 50"}, "hole_density_of_states_mass_mₑ": 16, "effective_density_of_valence_states_at_300_K_per_cm3": 1.6e+21, "valence_top_at": "Γ", "distance_to_the_next_valence_band_of_its_spin_eV": 0.0, "distance_to_the_valence_top_of_the_other_spin_eV": 0.62}, "structure": {"cell": {"a": 9.085, "b": 9.352, "c": 13.566, "beta": 131.17}, "sites": [["K", "4e", 0.1307, 0.1212, 0.2784], ["K", "4e", 0.2884, 0.7298, 0.1548], ["Ru", "4e", 0.392, 0.0329, 0.8923], ["H", "2a", 0, 0, 0], ["H", "4e", 0.0489, 0.095, 0.6296], ["H", "4e", 0.2239, 0.1207, 0.6306], ["H", "4e", 0.4798, 0.1333, 0.5972], ["P", "4e", 0.2518, 0.135, 0.0358], ["P", "4e", 0.3256, 0.7122, 0.9289], ["O", "4e", 0.0796, 0.1134, 0.0321], ["O", "4e", 0.1667, 0.645, 0.9186], ["O", "4e", 0.1796, 0.0623, 0.6676], ["O", "4e", 0.1845, 0.1022, 0.8989], ["O", "4e", 0.2537, 0.6593, 0.3346], ["O", "4e", 0.3165, 0.2097, 0.5756], ["O", "4e", 0.3986, 0.5961, 0.8847], ["O", "4e", 0.4201, 0.0291, 0.1351], ["O", "4e", 0.5, 0.7367, 0.5698]], "relaxed_in": "r²SCAN", "starting_structure": "a calculated one from the Materials Project"}, "ground_state": {"method": "r²SCAN", "program": "dft", "energy_above_hull_meV_per_atom": 10, "magnetic_order": "ferromagnetic", "kind_of_order_is_decided_in_this_method": false}, "notes_on_the_results": {"notes": ["Electrons, whose edge lies at Γ: 460 mₑ at 6° from the normal to the bc plane, 470 along b and 1800 at 6° from c, with a harmonic mean of 620. Their density-of-states mass, that of one band with both spins which would hold as many carriers as all their valleys do, is 15.7 mₑ. At the edge's own wavevector, the next band of its spin lies 0.02 eV higher. Among the states within 0.1 eV of the edge, that vertical distance falls to zero. The other spin's edge lies about 1.53 eV higher.", "Holes, whose edge lies at Γ: 150 mₑ at 20° from the normal to the bc plane, 330 along b and 380 at 20° from c, with a harmonic mean of 240. Their density-of-states mass, that of one band with both spins which would hold as many carriers as all their valleys do, is 16.0 mₑ. At the edge's own wavevector, the next band of its spin lies 0.03 eV lower. Among the states within 0.1 eV of the edge, that vertical distance falls to zero. The other spin's edge lies about 0.62 eV lower.", "HSE06 puts the conduction bottom at zone-boundary point k = (0.5, 0, 0), so the electrons' masses may differ from these.", "HSE06 puts the valence top at zone-boundary point k = (0.5, 0, 0), so the holes' masses may differ from these.", "The gap of these bands, 0.52 eV, is well under HSE06's, 1.57, but HSE06 can overstate the gaps of such compounds, so either may be the nearer.", "The real crystal may be a metal, without these band edges.", "The interpolation failed our checks on a uniform k-mesh of 72 points, so these masses are from one of 200, with any finer points near the band edges.", "The remaining notes are on the crystal's structure and ground state.", "The magnetic order is undecided, since the lowest states are too close to rank with confidence.", "Without a U, the gap in r²SCAN of a compound with moments on an open d shell can be several times too narrow.", "The ground state leaves out spin–orbit coupling, which is strong on Ru, and can change or remove the moments, and with them the order and any gap."], "on_the_method": {"known_error": "We have no test on magnets or on bands as narrow as its electrons' and holes', whose masses depend strongly on the functional, and whose real carriers often hop as small polarons."}}, "run_times": {"this_property": ["r²SCAN single point with band energies, 14 runs (70 atoms, 54 k-points, spin-polarised): from 32 s (bands at 1 k-point) to 8.6 min (bands at 160 k-points) on 16 vCPUs, summing to 45 min.", "BoltzTraP2, band interpolation and Boltzmann transport, 2 runs (70 atoms, 4 bands): 2 s (25 irreducible k-points) and 2 s (63 irreducible k-points) on 4 vCPUs (AMD EPYC).", "Together these used 12 vCPU-hours."]}}